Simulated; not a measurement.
{"formula": "ZnMoO4", "space_group": "P-1", "property": "shifts of the vibrations at Γ with pressure", "method": {"name": "harmonic modes at Γ, from force constants by perturbation theory in r²SCAN, in cells with 2% less and more volume, with the shape and atoms relaxed", "program": "The DFT code, with our own scripts for the modes and their slopes", "known_error": "In our tests on 14 insulators without moments, half of 62 measured slopes, all under 10 cm⁻¹ per GPa, were met within 0.4, and nine in ten within 1.1."}, "notes": ["A Grüneisen parameter is −d ln ν/d ln V, and a slope is that times the frequency over the bulk modulus, both at zero pressure and 0 K.", "In our tests, two codes' Grüneisen parameters differed by up to 0.15 for lines above 170 cm⁻¹, and mostly by up to 0.4 for those from 90 to 150, and none under 90 was compared. For a line near 90 cm⁻¹ that pressure softens fast, they were −5.9 and −4.4.", "Polar modes are taken at their transverse frequencies.", "The cell's angles change too, so the axes' changes needn't add up to the volume's.", "The remaining notes are on the crystal's structure and ground state.", "In a wide-gap oxide of Ti, V, Nb, Ta, Mo or W, the gap in r²SCAN is typically 0 to 15% below the measured edge of absorption, by our tests."], "values": {"highest_mode_slope_cm-1_per_GPa": 4.8, "highest_mode_gruneisen_parameter": 0.33, "least_gruneisen_parameter_of_modes_from_50_cm-1": -1.5, "modes": [{"frequency_cm-1": 53, "symmetry": "Ag", "allowed_in": "Raman", "gruneisen_parameter": -1.0, "slope_cm-1_per_GPa": -0.8, "kinetic_energy_and_motion": "Mo 39%, O 38%, Zn 23%; shifts MoO₄ groups"}, {"frequency_cm-1": 60, "symmetry": "Ag", "allowed_in": "Raman", "gruneisen_parameter": -0.3, "slope_cm-1_per_GPa": -0.3, "kinetic_energy_and_motion": "O 49%, Mo 34%, Zn 17%; shifts MoO₄ groups"}, {"frequency_cm-1": 72, "symmetry": "Ag", "allowed_in": "Raman", "gruneisen_parameter": -0.2, "slope_cm-1_per_GPa": -0.3, "kinetic_energy_and_motion": "Mo 43%, O 42%, Zn 16%; shifts MoO₄ groups"}, {"frequency_cm-1": 78, "symmetry": "Au", "allowed_in": "infrared", "gruneisen_parameter": -0.7, "slope_cm-1_per_GPa": -0.8, "kinetic_energy_and_motion": "O 52%, Mo 39%; shifts MoO₄ groups"}, {"frequency_cm-1": 80, "symmetry": "Au", "allowed_in": "infrared", "gruneisen_parameter": 1.7, "slope_cm-1_per_GPa": 2.0, "kinetic_energy_and_motion": "Mo 45%, O 35%, Zn 20%; shifts MoO₄ groups"}, {"frequency_cm-1": 82, "symmetry": "Ag", "allowed_in": "Raman", "gruneisen_parameter": -1.5, "slope_cm-1_per_GPa": -1.7, "kinetic_energy_and_motion": "O 40%, Zn 34%, Mo 26%"}, {"frequency_cm-1": 82, "symmetry": "Ag", "allowed_in": "Raman", "gruneisen_parameter": -0.5, "slope_cm-1_per_GPa": -0.6, "kinetic_energy_and_motion": "O 40%, Mo 32%, Zn 28%"}, {"frequency_cm-1": 87, "symmetry": "Ag", "allowed_in": "Raman", "gruneisen_parameter": -1.5, "slope_cm-1_per_GPa": -1.9, "kinetic_energy_and_motion": "O 45%, Mo 29%, Zn 26%"}, {"frequency_cm-1": 89, "symmetry": "Au", "allowed_in": "infrared", "gruneisen_parameter": -1.1, "slope_cm-1_per_GPa": -1.5, "kinetic_energy_and_motion": "O 61%, Mo 21%, Zn 18%"}, {"frequency_cm-1": 95, "symmetry": "Au", "allowed_in": "infrared", "gruneisen_parameter": 0.6, "slope_cm-1_per_GPa": 0.9, "kinetic_energy_and_motion": "O 54%, Mo 32%"}, {"frequency_cm-1": 96, "symmetry": "Ag", "allowed_in": "Raman", "gruneisen_parameter": -1.2, "slope_cm-1_per_GPa": -1.6, "kinetic_energy_and_motion": "O 58%, Mo 29%"}, {"frequency_cm-1": 100, "symmetry": "Au", "allowed_in": "infrared", "gruneisen_parameter": 0.0, "slope_cm-1_per_GPa": 0.1, "kinetic_energy_and_motion": "Mo 34%, Zn 34%, O 33%"}, {"frequency_cm-1": 104, "symmetry": "Ag", "allowed_in": "Raman", "gruneisen_parameter": -0.1, "slope_cm-1_per_GPa": -0.1, "kinetic_energy_and_motion": "O 54%, Mo 27%, Zn 18%"}, {"frequency_cm-1": 106, "symmetry": "Au", "allowed_in": "infrared", "gruneisen_parameter": 0.4, "slope_cm-1_per_GPa": 0.6, "kinetic_energy_and_motion": "Zn 34%, O 34%, Mo 31%"}, {"frequency_cm-1": 109, "symmetry": "Au", "allowed_in": "infrared", "gruneisen_parameter": 0.7, "slope_cm-1_per_GPa": 1.1, "kinetic_energy_and_motion": "O 46%, Mo 28%, Zn 26%"}, {"frequency_cm-1": 109, "symmetry": "Ag", "allowed_in": "Raman", "gruneisen_parameter": -0.1, "slope_cm-1_per_GPa": -0.2, "kinetic_energy_and_motion": "O 51%, Zn 35%"}, {"frequency_cm-1": 112, "symmetry": "Ag", "allowed_in": "Raman", "gruneisen_parameter": 1.6, "slope_cm-1_per_GPa": 2.5, "kinetic_energy_and_motion": "Zn 53%, O 33%"}, {"frequency_cm-1": 121, "symmetry": "Ag", "allowed_in": "Raman", "gruneisen_parameter": 0.2, "slope_cm-1_per_GPa": 0.4, "kinetic_energy_and_motion": "Zn 45%, Mo 30%, O 25%"}, {"frequency_cm-1": 125, "symmetry": "Ag", "allowed_in": "Raman", "gruneisen_parameter": 0.4, "slope_cm-1_per_GPa": 0.8, "kinetic_energy_and_motion": "O 39%, Mo 35%, Zn 26%"}, {"frequency_cm-1": 130, "symmetry": "Au", "allowed_in": "infrared", "gruneisen_parameter": 0.1, "slope_cm-1_per_GPa": 0.1, "kinetic_energy_and_motion": "Zn 45%, O 37%, Mo 17%"}, {"frequency_cm-1": 133, "symmetry": "Ag", "allowed_in": "Raman", "gruneisen_parameter": 0.4, "slope_cm-1_per_GPa": 0.8, "kinetic_energy_and_motion": "Mo 42%, O 38%, Zn 20%; shifts MoO₄ groups"}, {"frequency_cm-1": 139, "symmetry": "Au", "allowed_in": "infrared", "gruneisen_parameter": 0.0, "slope_cm-1_per_GPa": -0.1, "kinetic_energy_and_motion": "Zn 46%, O 35%, Mo 20%"}, {"frequency_cm-1": 147, "symmetry": "Ag", "allowed_in": "Raman", "gruneisen_parameter": 1.6, "slope_cm-1_per_GPa": 3.3, "kinetic_energy_and_motion": "Zn 63%, O 34%"}, {"frequency_cm-1": 150, "symmetry": "Au", "allowed_in": "infrared", "gruneisen_parameter": 0.5, "slope_cm-1_per_GPa": 1.2, "kinetic_energy_and_motion": "Zn 43%, O 41%, Mo 16%"}, {"frequency_cm-1": 152, "symmetry": "Ag", "allowed_in": "Raman", "gruneisen_parameter": 1.0, "slope_cm-1_per_GPa": 2.2, "kinetic_energy_and_motion": "O 61%, Zn 31%"}, {"frequency_cm-1": 157, "symmetry": "Au", "allowed_in": "infrared", "gruneisen_parameter": 1.1, "slope_cm-1_per_GPa": 2.5, "kinetic_energy_and_motion": "Zn 48%, O 44%"}, {"frequency_cm-1": 160, "symmetry": "Au", "allowed_in": "infrared", "gruneisen_parameter": 1.7, "slope_cm-1_per_GPa": 3.9, "kinetic_energy_and_motion": "Zn 54%, O 37%"}, {"frequency_cm-1": 164, "symmetry": "Au", "allowed_in": "infrared", "gruneisen_parameter": 0.7, "slope_cm-1_per_GPa": 1.7, "kinetic_energy_and_motion": "O 59%, Zn 25%, Mo 15%"}, {"frequency_cm-1": 169, "symmetry": "Ag", "allowed_in": "Raman", "gruneisen_parameter": 0.5, "slope_cm-1_per_GPa": 1.1, "kinetic_energy_and_motion": "O 49%, Zn 28%, Mo 23%"}, {"frequency_cm-1": 173, "symmetry": "Au", "allowed_in": "infrared", "gruneisen_parameter": 0.23, "slope_cm-1_per_GPa": 0.6, "kinetic_energy_and_motion": "Zn 61%, O 28%"}, {"frequency_cm-1": 175, "symmetry": "Ag", "allowed_in": "Raman", "gruneisen_parameter": 0.79, "slope_cm-1_per_GPa": 2.0, "kinetic_energy_and_motion": "O 48%, Zn 38%"}, {"frequency_cm-1": 180, "symmetry": "Ag", "allowed_in": "Raman", "gruneisen_parameter": 0.97, "slope_cm-1_per_GPa": 2.5, "kinetic_energy_and_motion": "O 51%, Zn 41%"}, {"frequency_cm-1": 186, "symmetry": "Au", "allowed_in": "infrared", "gruneisen_parameter": 1.08, "slope_cm-1_per_GPa": 2.9, "kinetic_energy_and_motion": "O 63%, Zn 29%"}, {"frequency_cm-1": 192, "symmetry": "Au", "allowed_in": "infrared", "gruneisen_parameter": 1.43, "slope_cm-1_per_GPa": 3.9, "kinetic_energy_and_motion": "O 60%, Zn 31%"}, {"frequency_cm-1": 194, "symmetry": "Ag", "allowed_in": "Raman", "gruneisen_parameter": 1.39, "slope_cm-1_per_GPa": 3.9, "kinetic_energy_and_motion": "Zn 39%, Mo 31%, O 31%"}, {"frequency_cm-1": 203, "symmetry": "Ag", "allowed_in": "Raman", "gruneisen_parameter": 2.29, "slope_cm-1_per_GPa": 6.7, "kinetic_energy_and_motion": "Zn 50%, O 33%, Mo 17%"}, {"frequency_cm-1": 207, "symmetry": "Au", "allowed_in": "infrared", "gruneisen_parameter": 0.89, "slope_cm-1_per_GPa": 2.6, "kinetic_energy_and_motion": "O 57%, Zn 31%"}, {"frequency_cm-1": 211, "symmetry": "Ag", "allowed_in": "Raman", "gruneisen_parameter": 1.28, "slope_cm-1_per_GPa": 3.9, "kinetic_energy_and_motion": "O 54%, Zn 35%"}, {"frequency_cm-1": 212, "symmetry": "Au", "allowed_in": "infrared", "gruneisen_parameter": 0.53, "slope_cm-1_per_GPa": 1.6, "kinetic_energy_and_motion": "O 48%, Zn 46%"}, {"frequency_cm-1": 218, "symmetry": "Au", "allowed_in": "infrared", "gruneisen_parameter": 1.65, "slope_cm-1_per_GPa": 5.2, "kinetic_energy_and_motion": "O 58%, Zn 24%, Mo 17%"}, {"frequency_cm-1": 219, "symmetry": "Ag", "allowed_in": "Raman", "gruneisen_parameter": 2.13, "slope_cm-1_per_GPa": 6.7, "kinetic_energy_and_motion": "O 47%, Zn 37%, Mo 16%"}, {"frequency_cm-1": 232, "symmetry": "Ag", "allowed_in": "Raman", "gruneisen_parameter": 0.9, "slope_cm-1_per_GPa": 3.0, "kinetic_energy_and_motion": "O 58%, Zn 29%"}, {"frequency_cm-1": 233, "symmetry": "Au", "allowed_in": "infrared", "gruneisen_parameter": 0.88, "slope_cm-1_per_GPa": 3.0, "kinetic_energy_and_motion": "O 58%, Zn 25%, Mo 16%"}, {"frequency_cm-1": 234, "symmetry": "Ag", "allowed_in": "Raman", "gruneisen_parameter": 1.41, "slope_cm-1_per_GPa": 4.7, "kinetic_energy_and_motion": "O 52%, Zn 26%, Mo 22%; stretches Zn–O"}, {"frequency_cm-1": 236, "symmetry": "Au", "allowed_in": "infrared", "gruneisen_parameter": 1.13, "slope_cm-1_per_GPa": 3.9, "kinetic_energy_and_motion": "O 46%, Zn 40%"}, {"frequency_cm-1": 245, "symmetry": "Ag", "allowed_in": "Raman", "gruneisen_parameter": 0.6, "slope_cm-1_per_GPa": 2.1, "kinetic_energy_and_motion": "O 45%, Zn 40%, Mo 15%"}, {"frequency_cm-1": 249, "symmetry": "Au", "allowed_in": "infrared", "gruneisen_parameter": 0.69, "slope_cm-1_per_GPa": 2.4, "kinetic_energy_and_motion": "O 55%, Zn 26%, Mo 19%"}, {"frequency_cm-1": 257, "symmetry": "Au", "allowed_in": "infrared", "gruneisen_parameter": 1.38, "slope_cm-1_per_GPa": 5.1, "kinetic_energy_and_motion": "O 67%, Zn 21%"}, {"frequency_cm-1": 261, "symmetry": "Ag", "allowed_in": "Raman", "gruneisen_parameter": 1.37, "slope_cm-1_per_GPa": 5.1, "kinetic_energy_and_motion": "O 54%, Zn 32%"}, {"frequency_cm-1": 266, "symmetry": "Au", "allowed_in": "infrared", "gruneisen_parameter": 0.43, "slope_cm-1_per_GPa": 1.7, "kinetic_energy_and_motion": "O 76%, Mo 15%"}, {"frequency_cm-1": 269, "symmetry": "Ag", "allowed_in": "Raman", "gruneisen_parameter": 0.8, "slope_cm-1_per_GPa": 3.1, "kinetic_energy_and_motion": "O 78%"}, {"frequency_cm-1": 281, "symmetry": "Au", "allowed_in": "infrared", "gruneisen_parameter": 0.79, "slope_cm-1_per_GPa": 3.2, "kinetic_energy_and_motion": "O 77%"}, {"frequency_cm-1": 283, "symmetry": "Ag", "allowed_in": "Raman", "gruneisen_parameter": -0.24, "slope_cm-1_per_GPa": -1.0, "kinetic_energy_and_motion": "O 76%, Mo 21%; bends MoO₄ groups"}, {"frequency_cm-1": 289, "symmetry": "Au", "allowed_in": "infrared", "gruneisen_parameter": -0.46, "slope_cm-1_per_GPa": -1.9, "kinetic_energy_and_motion": "O 81%, Mo 17%; bends MoO₄ groups"}, {"frequency_cm-1": 294, "symmetry": "Ag", "allowed_in": "Raman", "gruneisen_parameter": 0.0, "slope_cm-1_per_GPa": 0.0, "kinetic_energy_and_motion": "O 83%; bends MoO₄ groups"}, {"frequency_cm-1": 298, "symmetry": "Au", "allowed_in": "infrared", "gruneisen_parameter": -0.02, "slope_cm-1_per_GPa": -0.1, "kinetic_energy_and_motion": "O 84%; bends MoO₄ groups"}, {"frequency_cm-1": 300, "symmetry": "Ag", "allowed_in": "Raman", "gruneisen_parameter": 0.18, "slope_cm-1_per_GPa": 0.8, "kinetic_energy_and_motion": "O 93%; bends MoO₄ groups"}, {"frequency_cm-1": 305, "symmetry": "Au", "allowed_in": "infrared", "gruneisen_parameter": -0.12, "slope_cm-1_per_GPa": -0.5, "kinetic_energy_and_motion": "O 87%; bends MoO₄ groups"}, {"frequency_cm-1": 315, "symmetry": "Au", "allowed_in": "infrared", "gruneisen_parameter": 0.07, "slope_cm-1_per_GPa": 0.3, "kinetic_energy_and_motion": "O 90%; bends MoO₄ groups"}, {"frequency_cm-1": 322, "symmetry": "Ag", "allowed_in": "Raman", "gruneisen_parameter": 0.31, "slope_cm-1_per_GPa": 1.4, "kinetic_energy_and_motion": "O 89%; bends MoO₄ groups"}, {"frequency_cm-1": 323, "symmetry": "Au", "allowed_in": "infrared", "gruneisen_parameter": 0.07, "slope_cm-1_per_GPa": 0.3, "kinetic_energy_and_motion": "O 92%; bends MoO₄ groups"}, {"frequency_cm-1": 324, "symmetry": "Ag", "allowed_in": "Raman", "gruneisen_parameter": 0.22, "slope_cm-1_per_GPa": 1.0, "kinetic_energy_and_motion": "O 93%; bends MoO₄ groups"}, {"frequency_cm-1": 331, "symmetry": "Ag", "allowed_in": "Raman", "gruneisen_parameter": 0.5, "slope_cm-1_per_GPa": 2.4, "kinetic_energy_and_motion": "O 88%; bends MoO₄ groups"}, {"frequency_cm-1": 338, "symmetry": "Au", "allowed_in": "infrared", "gruneisen_parameter": 0.04, "slope_cm-1_per_GPa": 0.2, "kinetic_energy_and_motion": "O 89%; bends MoO₄ groups"}, {"frequency_cm-1": 339, "symmetry": "Ag", "allowed_in": "Raman", "gruneisen_parameter": 0.16, "slope_cm-1_per_GPa": 0.8, "kinetic_energy_and_motion": "O 91%; bends MoO₄ groups"}, {"frequency_cm-1": 340, "symmetry": "Au", "allowed_in": "infrared", "gruneisen_parameter": 0.41, "slope_cm-1_per_GPa": 2.0, "kinetic_energy_and_motion": "O 85%; bends MoO₄ groups"}, {"frequency_cm-1": 343, "symmetry": "Ag", "allowed_in": "Raman", "gruneisen_parameter": 0.26, "slope_cm-1_per_GPa": 1.3, "kinetic_energy_and_motion": "O 93%; bends MoO₄ groups"}, {"frequency_cm-1": 347, "symmetry": "Ag", "allowed_in": "Raman", "gruneisen_parameter": 0.27, "slope_cm-1_per_GPa": 1.4, "kinetic_energy_and_motion": "O 92%; bends MoO₄ groups"}, {"frequency_cm-1": 351, "symmetry": "Au", "allowed_in": "infrared", "gruneisen_parameter": 0.85, "slope_cm-1_per_GPa": 4.2, "kinetic_energy_and_motion": "O 82%; bends MoO₄ groups"}, {"frequency_cm-1": 360, "symmetry": "Au", "allowed_in": "infrared", "gruneisen_parameter": 0.11, "slope_cm-1_per_GPa": 0.6, "kinetic_energy_and_motion": "O 87%; bends MoO₄ groups"}, {"frequency_cm-1": 365, "symmetry": "Ag", "allowed_in": "Raman", "gruneisen_parameter": 0.56, "slope_cm-1_per_GPa": 3.0, "kinetic_energy_and_motion": "O 82%; bends MoO₄ groups"}, {"frequency_cm-1": 373, "symmetry": "Ag", "allowed_in": "Raman", "gruneisen_parameter": 0.41, "slope_cm-1_per_GPa": 2.2, "kinetic_energy_and_motion": "O 83%; bends MoO₄ groups"}, {"frequency_cm-1": 376, "symmetry": "Au", "allowed_in": "infrared", "gruneisen_parameter": 0.79, "slope_cm-1_per_GPa": 4.2, "kinetic_energy_and_motion": "O 87%; bends MoO₄ groups"}, {"frequency_cm-1": 387, "symmetry": "Au", "allowed_in": "infrared", "gruneisen_parameter": 0.58, "slope_cm-1_per_GPa": 3.2, "kinetic_energy_and_motion": "O 92%; bends MoO₄ groups"}, {"frequency_cm-1": 389, "symmetry": "Ag", "allowed_in": "Raman", "gruneisen_parameter": 0.38, "slope_cm-1_per_GPa": 2.1, "kinetic_energy_and_motion": "O 90%; bends MoO₄ groups"}, {"frequency_cm-1": 404, "symmetry": "Ag", "allowed_in": "Raman", "gruneisen_parameter": 0.61, "slope_cm-1_per_GPa": 3.5, "kinetic_energy_and_motion": "O 94%; bends MoO₄ groups"}, {"frequency_cm-1": 409, "symmetry": "Au", "allowed_in": "infrared", "gruneisen_parameter": 0.59, "slope_cm-1_per_GPa": 3.5, "kinetic_energy_and_motion": "O 91%; bends MoO₄ groups"}, {"frequency_cm-1": 418, "symmetry": "Ag", "allowed_in": "Raman", "gruneisen_parameter": 0.99, "slope_cm-1_per_GPa": 5.9, "kinetic_energy_and_motion": "O 88%; bends MoO₄ groups"}, {"frequency_cm-1": 428, "symmetry": "Au", "allowed_in": "infrared", "gruneisen_parameter": 1.18, "slope_cm-1_per_GPa": 7.2, "kinetic_energy_and_motion": "O 89%; bends MoO₄ groups"}, {"frequency_cm-1": 446, "symmetry": "Ag", "allowed_in": "Raman", "gruneisen_parameter": 0.7, "slope_cm-1_per_GPa": 4.5, "kinetic_energy_and_motion": "O 93%; bends MoO₄ groups"}, {"frequency_cm-1": 451, "symmetry": "Au", "allowed_in": "infrared", "gruneisen_parameter": 0.6, "slope_cm-1_per_GPa": 3.9, "kinetic_energy_and_motion": "O 93%; bends MoO₄ groups"}, {"frequency_cm-1": 736, "symmetry": "Ag", "allowed_in": "Raman", "gruneisen_parameter": 0.83, "slope_cm-1_per_GPa": 8.7, "kinetic_energy_and_motion": "O 79%, Mo 21%; stretches Mo–O antisymmetrically"}, {"frequency_cm-1": 739, "symmetry": "Au", "allowed_in": "infrared", "gruneisen_parameter": 0.65, "slope_cm-1_per_GPa": 6.9, "kinetic_energy_and_motion": "O 78%, Mo 22%; stretches Mo–O antisymmetrically"}, {"frequency_cm-1": 755, "symmetry": "Au", "allowed_in": "infrared", "gruneisen_parameter": 0.69, "slope_cm-1_per_GPa": 7.5, "kinetic_energy_and_motion": "O 81%, Mo 19%; stretches Mo–O antisymmetrically"}, {"frequency_cm-1": 762, "symmetry": "Ag", "allowed_in": "Raman", "gruneisen_parameter": 0.7, "slope_cm-1_per_GPa": 7.7, "kinetic_energy_and_motion": "O 81%, Mo 19%; stretches Mo–O antisymmetrically"}, {"frequency_cm-1": 789, "symmetry": "Au", "allowed_in": "infrared", "gruneisen_parameter": 0.21, "slope_cm-1_per_GPa": 2.3, "kinetic_energy_and_motion": "O 81%, Mo 18%; stretches Mo–O antisymmetrically"}, {"frequency_cm-1": 791, "symmetry": "Ag", "allowed_in": "Raman", "gruneisen_parameter": 0.67, "slope_cm-1_per_GPa": 7.7, "kinetic_energy_and_motion": "O 83%, Mo 16%; stretches Mo–O antisymmetrically"}, {"frequency_cm-1": 796, "symmetry": "Au", "allowed_in": "infrared", "gruneisen_parameter": 0.61, "slope_cm-1_per_GPa": 7.0, "kinetic_energy_and_motion": "O 82%, Mo 18%; stretches Mo–O antisymmetrically"}, {"frequency_cm-1": 821, "symmetry": "Ag", "allowed_in": "Raman", "gruneisen_parameter": 0.43, "slope_cm-1_per_GPa": 5.0, "kinetic_energy_and_motion": "O 82%, Mo 18%; stretches Mo–O antisymmetrically"}, {"frequency_cm-1": 845, "symmetry": "Ag", "allowed_in": "Raman", "gruneisen_parameter": 0.44, "slope_cm-1_per_GPa": 5.4, "kinetic_energy_and_motion": "O 83%, Mo 17%; stretches Mo–O antisymmetrically"}, {"frequency_cm-1": 847, "symmetry": "Au", "allowed_in": "infrared", "gruneisen_parameter": 0.51, "slope_cm-1_per_GPa": 6.2, "kinetic_energy_and_motion": "O 84%, Mo 16%; stretches Mo–O antisymmetrically"}, {"frequency_cm-1": 866, "symmetry": "Ag", "allowed_in": "Raman", "gruneisen_parameter": 0.41, "slope_cm-1_per_GPa": 5.0, "kinetic_energy_and_motion": "O 82%, Mo 18%; stretches Mo–O antisymmetrically"}, {"frequency_cm-1": 866, "symmetry": "Au", "allowed_in": "infrared", "gruneisen_parameter": 0.48, "slope_cm-1_per_GPa": 5.9, "kinetic_energy_and_motion": "O 81%, Mo 19%; stretches Mo–O antisymmetrically"}, {"frequency_cm-1": 888, "symmetry": "Ag", "allowed_in": "Raman", "gruneisen_parameter": 0.42, "slope_cm-1_per_GPa": 5.3, "kinetic_energy_and_motion": "O 82%, Mo 18%; stretches Mo–O antisymmetrically"}, {"frequency_cm-1": 893, "symmetry": "Au", "allowed_in": "infrared", "gruneisen_parameter": 0.39, "slope_cm-1_per_GPa": 5.0, "kinetic_energy_and_motion": "O 84%, Mo 16%; stretches Mo–O antisymmetrically"}, {"frequency_cm-1": 895, "symmetry": "Ag", "allowed_in": "Raman", "gruneisen_parameter": 0.43, "slope_cm-1_per_GPa": 5.6, "kinetic_energy_and_motion": "O 83%, Mo 17%; stretches Mo–O antisymmetrically"}, {"frequency_cm-1": 909, "symmetry": "Au", "allowed_in": "infrared", "gruneisen_parameter": 0.49, "slope_cm-1_per_GPa": 6.4, "kinetic_energy_and_motion": "O 88%; stretches Mo–O"}, {"frequency_cm-1": 924, "symmetry": "Au", "allowed_in": "infrared", "gruneisen_parameter": 0.39, "slope_cm-1_per_GPa": 5.2, "kinetic_energy_and_motion": "O 87%; stretches Mo–O antisymmetrically"}, {"frequency_cm-1": 937, "symmetry": "Ag", "allowed_in": "Raman", "gruneisen_parameter": 0.33, "slope_cm-1_per_GPa": 4.5, "kinetic_energy_and_motion": "O 91%; stretches Mo–O"}, {"frequency_cm-1": 949, "symmetry": "Au", "allowed_in": "infrared", "gruneisen_parameter": 0.31, "slope_cm-1_per_GPa": 4.2, "kinetic_energy_and_motion": "O 95%; stretches Mo–O"}, {"frequency_cm-1": 956, "symmetry": "Ag", "allowed_in": "Raman", "gruneisen_parameter": 0.41, "slope_cm-1_per_GPa": 5.6, "kinetic_energy_and_motion": "O 98%; stretches Mo–O symmetrically"}, {"frequency_cm-1": 960, "symmetry": "Au", "allowed_in": "infrared", "gruneisen_parameter": 0.41, "slope_cm-1_per_GPa": 5.6, "kinetic_energy_and_motion": "O 97%; stretches Mo–O"}, {"frequency_cm-1": 961, "symmetry": "Ag", "allowed_in": "Raman", "gruneisen_parameter": 0.35, "slope_cm-1_per_GPa": 4.9, "kinetic_energy_and_motion": "O 93%; stretches Mo–O"}, {"frequency_cm-1": 978, "symmetry": "Ag", "allowed_in": "Raman", "gruneisen_parameter": 0.35, "slope_cm-1_per_GPa": 4.9, "kinetic_energy_and_motion": "O 90%; stretches Mo–O"}, {"frequency_cm-1": 996, "symmetry": "Au", "allowed_in": "infrared", "gruneisen_parameter": 0.33, "slope_cm-1_per_GPa": 4.8, "kinetic_energy_and_motion": "O 89%; stretches Mo–O"}], "bulk_modulus_GPa": 70, "percent_change_of_axes_for_1_percent_of_volume": {"a": 0.28, "b": 0.23, "c": 0.53}}, "structure": {"cell": {"a": 6.955, "b": 8.341, "c": 9.695, "alpha": 96.59, "beta": 107.03, "gamma": 101.72}, "sites": [["Zn", "2i", 0.0321, 0.1144, 0.2875], ["Zn", "2i", 0.2537, 0.6951, 0.91], ["Zn", "2i", 0.4661, 0.3054, 0.512], ["Mo", "2i", 0.0224, 0.2962, 0.625], ["Mo", "2i", 0.3003, 0.3969, 0.1602], ["Mo", "2i", 0.4944, 0.0111, 0.2434], ["O", "2i", 0.0221, 0.123, 0.7143], ["O", "2i", 0.0486, 0.268, 0.143], ["O", "2i", 0.1424, 0.272, 0.4837], ["O", "2i", 0.1519, 0.4805, 0.753], ["O", "2i", 0.235, 0.7011, 0.4613], ["O", "2i", 0.2545, 0.5618, 0.0725], ["O", "2i", 0.2642, 0.8668, 0.7625], ["O", "2i", 0.3398, 0.9048, 0.07], ["O", "2i", 0.3506, 0.1374, 0.3179], ["O", "2i", 0.441, 0.2892, 0.0768], ["O", "2i", 0.4466, 0.4776, 0.3501], ["O", "2i", 0.4498, 0.1345, 0.6462]], "relaxed_in": "r²SCAN", "starting_structure": "a measured one from the Crystallography Open Database"}, "ground_state": {"method": "r²SCAN", "program": "dft", "energy_above_hull_meV_per_atom": 0, "magnetic_order": "none"}, "notes_on_the_results": {"notes": ["A separate calculation of its harmonic spectrum, by frozen waves, found no imaginary mode at its own wavevectors."]}, "run_times": {"this_property": ["r²SCAN relaxation in a fixed cell, 11 runs (36 atoms, 90 k-points): from 38 s (2 steps) to 91 s (6 steps) on 16 vCPUs (AMD EPYC), summing to 13 min.", "r²SCAN DFPT Γ-point phonons with their ground state, 3 runs (36 atoms, 24 k-points): 2.0 to 2.5 min each on 16 vCPUs (AMD EPYC), summing to 6.7 min.", "Together these used 5.2 vCPU-hours."]}}